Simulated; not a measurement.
{"formula": "TmSCl", "space_group": "Pmmn", "property": "effective masses", "method": {"name": "r²SCAN+rVV10 without spin–orbit coupling or phonons, as the bare bands' conductivity masses, averaged over each edge's carriers at 300 K", "program": "Our DFT code and BoltzTraP2 26.3.1", "known_error": "We have no test with 4f electrons in the core, and in our tests against HSE06 with spin–orbit coupling, r²SCAN's mean masses were 8% off for the electrons of 12 semiconductors and 13% off for the holes of nine, which were mostly too light."}, "notes": ["The layers lie in the ab plane.", "A carrier's mass is the harmonic mean over directions.", "The distance to the next band is the least at one k-point, among the states within 0.1 eV of the edge.", "Real 4f levels, which are left out, can lie within the gap, and then take the place of a band edge.", "Values are capped at 50 mₑ. A heavier mass is only rough, and the interpolation's noise can make it far too light.", "The remaining notes are on the crystal's structure and ground state.", "Tm is calculated as trivalent, with its 4f electrons held in the core, so their moment and levels are left out. Its PAW file is pslibrary's, regenerated with an added f projector that was set by agreement with VASP.", "Tm's empty 4f level may really lie below the conduction band, and narrow the gap.", "The gap in r²SCAN+rVV10 is usually too narrow, unless a real 4f level lies inside it."], "structure": {"origin_choice": 2, "cell": {"a": 3.897, "b": 5.274, "c": 7.421}, "sites": [["Tm", "2a", 0.25, 0.25, 0.1515], ["S", "2b", 0.25, 0.75, 0.0999], ["Cl", "2b", 0.25, 0.75, 0.6144]], "relaxed_in": "r²SCAN+rVV10", "starting_structure": "a calculated one from the Open Quantum Materials Database"}, "values": {"electron_mass_mₑ": 0.74, "electron_masses_by_direction_mₑ": {"along a": 0.46, "along c": 0.83, "along b": 1.5}, "electron_mass_within_layers_mₑ": 0.7, "electron_density_of_states_mass_mₑ": 0.89, "effective_density_of_conduction_states_at_300_K_per_cm3": 2.1e+19, "conduction_bottom_at": "Γ", "distance_to_the_next_conduction_band_eV": 0.09, "hole_mass_mₑ": 0.81, "hole_masses_by_direction_mₑ": {"along b": 0.4, "along a": 0.83, "along c": "over 50"}, "hole_mass_within_layers_mₑ": 0.54, "hole_density_of_states_mass_mₑ": 3.2, "effective_density_of_valence_states_at_300_K_per_cm3": 1.5e+20, "valence_top_at": "Γ", "distance_to_the_next_valence_band_eV": 0.0}, "ground_state": {"method": "r²SCAN+rVV10", "program": "our DFT code", "energy_above_hull_meV_per_atom": 0, "magnetic_order_without_4f_moments": "none"}, "notes_on_the_results": {"notes": ["Holes, whose edge lies at Γ: 0.40 mₑ along b, 0.83 along a and 1800 along c, with a harmonic mean of 0.81. Within the layers the mass runs from 0.40 mₑ along b to 0.83 along a, with a harmonic mean of 0.54. Their density-of-states mass, with all bands and valleys, is 3.22 mₑ. At the edge's own wavevector, the next band lies 0.01 eV lower. Among the states within 0.1 eV of the edge, that vertical distance falls to zero."]}, "run_times": {"this_property": ["Our DFT code, r²SCAN+rVV10 single point with band energies, 2 runs (6 atoms, 72 k-points): 5 s (bands at 1 k-point) and 24 s (bands at 72 k-points) on 4 vCPUs (Intel Xeon).", "Our DFT code, r²SCAN+rVV10 single point with band energies, 5 runs (6 atoms, 72 k-points): from 4 s (bands at 253 k-points) to 10 s (bands at 320 k-points) on 16 vCPUs (Intel Xeon), summing to 37 s.", "BoltzTraP2, band interpolation and Boltzmann transport (6 atoms, 5 bands, 822 irreducible k-points): 39 s on 4 vCPUs (AMD EPYC).", "Together these used 14 vCPU-minutes."]}}